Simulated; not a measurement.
{"formula": "Cu3PSe2S2", "space_group": "Pmn2_1", "property": "self-trapping of a carrier as a small polaron", "of": {"carrier": "electron"}, "method": {"name": "r²SCAN supercell at one k-point, searched from several distortions in PBEsol, with the carrier's self-interaction avoided by taking its energy from an orbital of the distorted, neutral cell and its forces from a run with a twentieth of it, and corrected for the cell's size", "program": "VASP 6.6.1, with our DFT code for the permittivities, and pydefect 0.10.1 for the correction", "known_error": "In 34 cases in oxides and halides, of which only three were free holes, it agreed with measurement on whether a carrier traps itself."}, "notes": ["A starting distortion around a single atom was calculated for Cu and P, and for no other element.", "Only a few of the crystal's bonds and sites were distorted, so a trap elsewhere isn't ruled out.", "The remaining notes are on the crystal's structure and ground state.", "r²SCAN puts Cu's and Ag's filled d levels too high, so such a compound's gap is typically 0.6 to 1.1 eV too narrow, and can close."], "values": {"trapping_energy_eV": 0.0}, "structure": {"cell": {"a": 7.371, "b": 6.509, "c": 6.238}, "sites": [["Cu", "2a", 0, 0.1721, 0], ["Cu", "4b", 0.2476, 0.3406, 0.4621], ["P", "2a", 0, 0.8188, 0.492], ["Se", "2a", 0, 0.1435, 0.6127], ["Se", "2a", 0, 0.8241, 0.1311], ["S", "4b", 0.2348, 0.6623, 0.6016]], "relaxed_in": "r²SCAN", "starting_structure": "a calculated one from the Materials Project"}, "ground_state": {"method": "r²SCAN", "program": "our DFT code", "energy_above_hull_meV_per_atom": 19, "magnetic_order": "none"}, "notes_on_the_results": {"notes": ["The supercell has 64 atoms, and its images lie 11.6 Å apart. In that cell, at one mean-value k-point, away from Γ, VASP relaxed four starting distortions with PBEsol, in which none bound the electron, and then the likeliest of them with r²SCAN. In r²SCAN, at that k-point, the undistorted cell's lowest empty orbital is 32% on Cu, 29% on Se, 20% on S and 20% on P, counting only what lies within spheres about the atoms, which would miss much of it if it is s-like.", "No self-trapped electron was found. Held on and around one P (one with 2 S and 2 Se neighbours), it costs 0.05 eV more than a free electron at the conduction-band bottom, and is on the verge of spreading out. So the trapping energy is given as 0, though that cost is within this method's error. A large polaron, wider than the cell, isn't ruled out."]}, "run_times": {"this_property": ["Our DFT code, r²SCAN single point (16 atoms, 36 k-points): 16 s on 4 vCPUs (Intel Xeon Platinum 8488C).", "Our DFT code, r²SCAN DFPT Γ-point phonons, permittivity and Born charges with their ground state (16 atoms, 96 k-points, 504-point k-mesh for the density and further k-points of its own for the field's response): 4.5 min on 16 vCPUs (AMD EPYC).", "pydefect, finite-size charge corrections, 2 runs: 2 to 3 s each on 4 vCPUs (Intel Xeon)."]}}